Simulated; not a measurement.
{"formula": "Ag7Ga2", "space_group": "P-31m", "property": "Bader charges", "method": {"name": "r²SCAN, with Bader's analysis of the density", "program": "our DFT code", "known_error": "In our tests on over 100 crystals, our DFT code's and VASP's mean charges of an element differed by 0.01 e in the median, and by about 0.3 e at most, in perchlorates, where our DFT code's match a calculation with all the electrons."}, "notes": ["Sites are numbered by element in the order of the structure's list, and are given only where an element's atoms differ by 0.05 e or more.", "A Bader charge is not an oxidation state: in a salt it's usually smaller, and in an alloy it also counts how the atoms share the space.", "Our own script averages the atoms' charges, and gives any maximum of the density on a bond between two like atoms of a non-metal or metalloid to those atoms.", "Electrons between the atoms, as in an electride, count as an atom's unless the density has a maximum there."], "values": {"mean_charges_e": {"Ag": -0.05, "Ga": 0.19}, "charges_of_unlike_sites_e": {"Ag1": -0.13, "Ag2": -0.04}, "mean_basin_volumes_Å3": {"Ag": 17.4, "Ga": 15.9}}, "structure": {"cell": {"a": 5.035, "c": 7}, "sites": [["Ag", "1a", 0, 0, 0], ["Ag", "6k", 0.3366, 0, 0.3308], ["Ga", "2c", "1/3", "2/3", 0]], "relaxed_in": "r²SCAN", "starting_structure": "a calculated one from the Alexandria database"}, "ground_state": {"method": "r²SCAN", "program": "our DFT code", "energy_above_hull_meV_per_atom": 31, "magnetic_order": "none"}, "notes_on_the_results": {"notes": ["The remaining notes are on the crystal's structure and ground state.", "The crystal lies 31 meV per atom above another structure of this formula, one built by analogy in space group P-62m."]}, "run_times": {"this_property": ["Our DFT code, r²SCAN single point with Bader charges (9 atoms, 700 k-points): 27 s on 4 vCPUs (AMD EPYC)."]}}